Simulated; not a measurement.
{"formula": "Co8Pt3", "space_group": "C2/m", "property": "surface energy and work function", "of": {"face": "(1 1 3)", "termination": "Co8Pt3, with Co8Pt3 at 2.11 Å beneath it as cut"}, "method": {"name": "r²SCAN on a slab", "program": "dft", "known_error": "In our r²SCAN tests on four faces of Fe and Ni, work functions were 0.25 to 1.0 eV too low, and Fe's mean surface energy matched measurement; other magnets' are untested."}, "notes": ["The slab was started in the crystal's magnetic order, and no other was tried at the face.", "The surface stress is rough: in our test on one face of a metal, it went from 0.8 to 1.9 N/m with the mesh and the thickness.", "The moments are sizes, for each element's outermost atoms, however deep those lie. Each is within a sphere whose radius is about 0.4 of its atom's shortest bond, so a change in that bond at the face changes the value by that alone.", "The cut breaks 25.1 Co–Co (2.51 to 2.60 Å), 25.1 Co–Pt (2.55 to 2.65 Å) and 1.6 Pt–Pt (2.66 Å) bonds per nm², for the two new faces together.", "The slab is bare and stoichiometric. A learned potential (PET-OMat) chose its cut and starting positions, from which r²SCAN relaxed it. A reconstruction may have been missed, and no other thickness was tried.", "The values leave out spin–orbit coupling.", "The remaining notes are on the crystal's structure and ground state.", "r²SCAN puts the magnetic metals Cr, Fe and Co too low in energy beside many of their compounds, so one that has been made can seem unstable, most of all where that element is among its competing phases.", "r²SCAN can give a metal moments that are too large, or that the real one lacks, and can choose the wrong order."], "values": {"surface_energy_J_per_m2": 1.93, "work_function_eV": 5.07, "tensile_surface_stress_averaged_over_directions_N_per_m": 2.6, "outer_atoms_move_out_from_slab_middle_A": {"Pt": 0.06, "Co": -0.09}, "moment_within_spheres_of_topmost_atoms_μB": {"Pt": 0.37, "Co": 2.1}, "their_moment_within_spheres_in_the_crystal_μB": {"Pt": 0.36, "Co": 2.05}}, "structure": {"cell": {"a": 8.157, "b": 3.668, "c": 9.324, "beta": 105.6}, "sites": [["Co", "4i", 0.1828, 0, 0.2718], ["Co", "4i", 0.2728, 0, 0.9107], ["Co", "4i", 0.3563, 0, 0.5462], ["Co", "4i", 0.4542, 0, 0.1807], ["Pt", "2a", 0, 0, 0], ["Pt", "4i", 0.0915, 0, 0.6413]], "relaxed_in": "r²SCAN", "starting_structure": "a calculated one from the Alexandria database", "slab": {"atoms": 55, "thickness_A": 10.5, "surface_cell": {"a": 4.47, "b": 14.42, "gamma": 98.9}}}, "ground_state": {"method": "r²SCAN", "program": "dft", "energy_above_hull_meV_per_atom": 54, "magnetic_order": "ferromagnetic"}, "run_times": {"this_property": ["The learned potential PET-OMat, first guess at the structure, which DFT may not use (11 atoms): 67 s on 4 vCPUs (Intel Xeon).", "The learned potential PET-OMat, screening and relaxations of candidate slabs, 3 runs (at most 96 atoms): from 23 s (1 face) to 4.5 min (20 faces) on 16 vCPUs, summing to 5.3 min.", "r²SCAN relaxation in a fixed cell, 3 runs (spin-polarised, cell with vacuum, 5 steps): from 2.5 min (66 atoms, 20 k-points) to 3.6 min (55 atoms, 24 k-points) on 16 vCPUs (AMD EPYC), summing to 9.6 min.", "r²SCAN single point, 5 runs (spin-polarised): from 2.3 min (11 atoms, 1,512 k-points) to 4.3 min (66 atoms, 42 k-points, cell with vacuum) on 16 vCPUs (AMD EPYC), summing to 17 min.", "r²SCAN single point (11 atoms, 1,488 k-points, spin-polarised): 7 s on one H100 GPU.", "Together these used 8.7 vCPU-hours and 7 s of an H100.", "These runs were for 3 cuts of its faces together."]}}